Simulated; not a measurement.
{"series": "Responses to fields and strains: GaN with n Zn on cation sites and n Ti on cation sites, in a cell of 48 formula units, stress-free", "what_changes": "the number n", "about": "These values are gathered from the members' own records, and the series may have further members that aren't given here. A pair of members is compared in the methods that have both. The methods disagree on it if two put it in opposite orders, each by more than any stated margin, and it's otherwise too close to tell if one is within that margin. Signs are counted likewise. A percentage is null where the mean size is within the margin. Agreement between methods doesn't show that they're right.", "quantities": [{"quantity": "the wurtzite phase's static permittivity along c", "methods_and_checks": ["DFT, for one domain at 0 K, from structures that the learned potential PET-MAD proposed. Each functional has its own relaxations. Against measurements, the static permittivity of stress-free cells in r²SCAN+rVV10 had errors of +0 to +1% (2 values) in GaN."], "members": [{"member": "n = 0 (Ga48N48)", "r²SCAN+rVV10": 10.54, "r²SCAN": 10.63, "PBEsol": 11.19, "LDA": 10.7, "HSE06": 10.28}, {"member": "n = 2 (Ga44Zn2Ti2N48)", "r²SCAN+rVV10": 11.17, "r²SCAN": 11.26, "PBEsol": 11.88, "LDA": 11.39, "HSE06": 10.9}, {"member": "n = 4 (Ga40Zn4Ti4N48)", "r²SCAN+rVV10": 12.26, "r²SCAN": 12.38, "PBEsol": 13.12, "LDA": 12.62, "HSE06": 11.96}, {"member": "n = 6 (Ga36Zn6Ti6N48)", "r²SCAN+rVV10": 12.86, "r²SCAN": 12.99, "PBEsol": 13.84, "LDA": 13.34, "HSE06": 12.54}, {"member": "n = 8 (Ga32Zn8Ti8N48)", "r²SCAN+rVV10": 13.14, "r²SCAN": 13.27, "PBEsol": 14.15, "LDA": 13.66, "HSE06": 12.81}, {"member": "n = 12 (Ga24Zn12Ti12N48)", "r²SCAN+rVV10": 13.78, "r²SCAN": 13.91, "PBEsol": 14.84, "LDA": 14.38, "HSE06": 13.45}], "agreement": {"margin": 0.05, "all methods": {"on_each_member's_sign": {"agree": 6, "disagree": 0}, "on_each_pair's_order": {"agree": 15, "disagree": 0}}, "r²SCAN against r²SCAN+rVV10": {"on_each_member's_sign": {"agree": 6, "disagree": 0}, "on_each_pair's_order": {"agree": 15, "disagree": 0}, "mean_difference": 0.115, "mean_absolute_difference_as_percent_of_the_mean_size": 0.9, "mean_absolute_difference_in_changes_between_members_as_percent_of_their_mean_size": 1.5}, "PBEsol against r²SCAN+rVV10": {"on_each_member's_sign": {"agree": 6, "disagree": 0}, "on_each_pair's_order": {"agree": 15, "disagree": 0}, "mean_difference": 0.878, "mean_absolute_difference_as_percent_of_the_mean_size": 7.1, "mean_absolute_difference_in_changes_between_members_as_percent_of_their_mean_size": 13.5}, "LDA against r²SCAN+rVV10": {"on_each_member's_sign": {"agree": 6, "disagree": 0}, "on_each_pair's_order": {"agree": 15, "disagree": 0}, "mean_difference": 0.39, "mean_absolute_difference_as_percent_of_the_mean_size": 3.2, "mean_absolute_difference_in_changes_between_members_as_percent_of_their_mean_size": 14.2}, "HSE06 against r²SCAN+rVV10": {"on_each_member's_sign": {"agree": 6, "disagree": 0}, "on_each_pair's_order": {"agree": 15, "disagree": 0}, "mean_difference": -0.302, "mean_absolute_difference_as_percent_of_the_mean_size": 2.5, "mean_absolute_difference_in_changes_between_members_as_percent_of_their_mean_size": 2.4}}}, {"quantity": "the wurtzite phase's e33, in C/m²", "methods_and_checks": ["DFT, for one domain at 0 K, from structures that the learned potential PET-MAD proposed. Each functional has its own relaxations. This quantity wasn't checked against measurements in GaN."], "members": [{"member": "n = 0 (Ga48N48)", "r²SCAN+rVV10": 0.79, "r²SCAN": 0.73, "PBEsol": 0.75, "LDA": 0.81, "HSE06": 0.77}, {"member": "n = 2 (Ga44Zn2Ti2N48)", "r²SCAN+rVV10": 0.81, "r²SCAN": 0.75, "PBEsol": 0.78, "LDA": 0.84, "HSE06": 0.78}, {"member": "n = 4 (Ga40Zn4Ti4N48)", "r²SCAN+rVV10": 0.9, "r²SCAN": 0.83, "PBEsol": 0.87, "LDA": 0.94, "HSE06": 0.85}, {"member": "n = 6 (Ga36Zn6Ti6N48)", "r²SCAN+rVV10": 0.98, "r²SCAN": 0.9, "PBEsol": 0.97, "LDA": 1.06, "HSE06": 0.9}, {"member": "n = 8 (Ga32Zn8Ti8N48)", "r²SCAN+rVV10": 0.97, "r²SCAN": 0.89, "PBEsol": 0.96, "LDA": 1.05, "HSE06": 0.88}, {"member": "n = 12 (Ga24Zn12Ti12N48)", "r²SCAN+rVV10": 1.05, "r²SCAN": 0.96, "PBEsol": 1.04, "LDA": 1.12, "HSE06": 0.96}], "agreement": {"margin": 0.015, "all methods": {"on_each_member's_sign": {"agree": 6, "disagree": 0}, "on_each_pair's_order": {"agree": 13, "disagree": 0, "too_close_to_tell": 2}}, "r²SCAN against r²SCAN+rVV10": {"on_each_member's_sign": {"agree": 6, "disagree": 0}, "on_each_pair's_order": {"agree": 14, "disagree": 0, "too_close_to_tell": 1}, "mean_difference": -0.0733, "mean_absolute_difference_as_percent_of_the_mean_size": 8.0, "mean_absolute_difference_in_changes_between_members_as_percent_of_their_mean_size": 11.7}, "PBEsol against r²SCAN+rVV10": {"on_each_member's_sign": {"agree": 6, "disagree": 0}, "on_each_pair's_order": {"agree": 14, "disagree": 0, "too_close_to_tell": 1}, "mean_difference": -0.0217, "mean_absolute_difference_as_percent_of_the_mean_size": 2.4, "mean_absolute_difference_in_changes_between_members_as_percent_of_their_mean_size": 12.2}, "LDA against r²SCAN+rVV10": {"on_each_member's_sign": {"agree": 6, "disagree": 0}, "on_each_pair's_order": {"agree": 14, "disagree": 0, "too_close_to_tell": 1}, "mean_difference": 0.0533, "mean_absolute_difference_as_percent_of_the_mean_size": 5.8, "mean_absolute_difference_in_changes_between_members_as_percent_of_their_mean_size": 25.5}, "HSE06 against r²SCAN+rVV10": {"on_each_member's_sign": {"agree": 6, "disagree": 0}, "on_each_pair's_order": {"agree": 13, "disagree": 0, "too_close_to_tell": 2}, "mean_difference": -0.06, "mean_absolute_difference_as_percent_of_the_mean_size": 6.5, "mean_absolute_difference_in_changes_between_members_as_percent_of_their_mean_size": 29.8}}}, {"quantity": "the wurtzite phase's d33 with its plane clamped, in pm/V", "methods_and_checks": ["DFT, for one domain at 0 K, from structures that the learned potential PET-MAD proposed. Each functional has its own relaxations. This quantity wasn't checked against measurements in GaN."], "members": [{"member": "n = 0 (Ga48N48)", "r²SCAN+rVV10": 1.96, "r²SCAN": 1.82, "PBEsol": 1.96, "LDA": 1.98, "HSE06": 1.92}, {"member": "n = 2 (Ga44Zn2Ti2N48)", "r²SCAN+rVV10": 2.12, "r²SCAN": 1.97, "PBEsol": 2.14, "LDA": 2.17, "HSE06": 2.06}, {"member": "n = 4 (Ga40Zn4Ti4N48)", "r²SCAN+rVV10": 2.54, "r²SCAN": 2.34, "PBEsol": 2.58, "LDA": 2.62, "HSE06": 2.39}, {"member": "n = 6 (Ga36Zn6Ti6N48)", "r²SCAN+rVV10": 2.97, "r²SCAN": 2.73, "PBEsol": 3.08, "LDA": 3.15, "HSE06": 2.72}, {"member": "n = 8 (Ga32Zn8Ti8N48)", "r²SCAN+rVV10": 3.03, "r²SCAN": 2.8, "PBEsol": 3.17, "LDA": 3.23, "HSE06": 2.77}, {"member": "n = 12 (Ga24Zn12Ti12N48)", "r²SCAN+rVV10": 3.59, "r²SCAN": 3.32, "PBEsol": 3.76, "LDA": 3.81, "HSE06": 3.29}], "agreement": {"margin": 0.05, "all methods": {"on_each_member's_sign": {"agree": 6, "disagree": 0}, "on_each_pair's_order": {"agree": 14, "disagree": 0, "too_close_to_tell": 1}}, "r²SCAN against r²SCAN+rVV10": {"on_each_member's_sign": {"agree": 6, "disagree": 0}, "on_each_pair's_order": {"agree": 15, "disagree": 0}, "mean_difference": -0.205, "mean_absolute_difference_as_percent_of_the_mean_size": 7.6, "mean_absolute_difference_in_changes_between_members_as_percent_of_their_mean_size": 8.4}, "PBEsol against r²SCAN+rVV10": {"on_each_member's_sign": {"agree": 6, "disagree": 0}, "on_each_pair's_order": {"agree": 15, "disagree": 0}, "mean_difference": 0.08, "mean_absolute_difference_as_percent_of_the_mean_size": 3.0, "mean_absolute_difference_in_changes_between_members_as_percent_of_their_mean_size": 11.3}, "LDA against r²SCAN+rVV10": {"on_each_member's_sign": {"agree": 6, "disagree": 0}, "on_each_pair's_order": {"agree": 15, "disagree": 0}, "mean_difference": 0.125, "mean_absolute_difference_as_percent_of_the_mean_size": 4.6, "mean_absolute_difference_in_changes_between_members_as_percent_of_their_mean_size": 13.7}, "HSE06 against r²SCAN+rVV10": {"on_each_member's_sign": {"agree": 6, "disagree": 0}, "on_each_pair's_order": {"agree": 14, "disagree": 0, "too_close_to_tell": 1}, "mean_difference": -0.177, "mean_absolute_difference_as_percent_of_the_mean_size": 6.5, "mean_absolute_difference_in_changes_between_members_as_percent_of_their_mean_size": 17.7}}}, {"quantity": "the wurtzite phase's thickness coupling kt², in %", "methods_and_checks": ["DFT, for one domain at 0 K, from structures that the learned potential PET-MAD proposed. Each functional has its own relaxations. This quantity wasn't checked against measurements in GaN."], "members": [{"member": "n = 0 (Ga48N48)", "r²SCAN+rVV10": 1.6, "r²SCAN": 1.4, "PBEsol": 1.5, "LDA": 1.7, "HSE06": 1.6}, {"member": "n = 2 (Ga44Zn2Ti2N48)", "r²SCAN+rVV10": 1.7, "r²SCAN": 1.5, "PBEsol": 1.6, "LDA": 1.8, "HSE06": 1.6}, {"member": "n = 4 (Ga40Zn4Ti4N48)", "r²SCAN+rVV10": 2.1, "r²SCAN": 1.7, "PBEsol": 1.9, "LDA": 2.2, "HSE06": 1.9}, {"member": "n = 6 (Ga36Zn6Ti6N48)", "r²SCAN+rVV10": 2.5, "r²SCAN": 2.1, "PBEsol": 2.4, "LDA": 2.7, "HSE06": 2.2}, {"member": "n = 8 (Ga32Zn8Ti8N48)", "r²SCAN+rVV10": 2.5, "r²SCAN": 2.1, "PBEsol": 2.4, "LDA": 2.7, "HSE06": 2.1}, {"member": "n = 12 (Ga24Zn12Ti12N48)", "r²SCAN+rVV10": 3.0, "r²SCAN": 2.5, "PBEsol": 2.9, "LDA": 3.3, "HSE06": 2.6}], "agreement": {"margin": 0.15, "all methods": {"on_each_member's_sign": {"agree": 6, "disagree": 0}, "on_each_pair's_order": {"agree": 13, "disagree": 0, "too_close_to_tell": 2}}, "r²SCAN against r²SCAN+rVV10": {"on_each_member's_sign": {"agree": 6, "disagree": 0}, "on_each_pair's_order": {"agree": 13, "disagree": 0, "too_close_to_tell": 2}, "mean_difference": -0.35, "mean_absolute_difference_as_percent_of_the_mean_size": 15.7, "mean_absolute_difference_in_changes_between_members_as_percent_of_their_mean_size": 21.4}, "PBEsol against r²SCAN+rVV10": {"on_each_member's_sign": {"agree": 6, "disagree": 0}, "on_each_pair's_order": {"agree": 13, "disagree": 0, "too_close_to_tell": 2}, "mean_difference": -0.117, "mean_absolute_difference_as_percent_of_the_mean_size": 5.2, "mean_absolute_difference_in_changes_between_members_as_percent_of_their_mean_size": 5.1}, "LDA against r²SCAN+rVV10": {"on_each_member's_sign": {"agree": 6, "disagree": 0}, "on_each_pair's_order": {"agree": 13, "disagree": 0, "too_close_to_tell": 2}, "mean_difference": 0.167, "mean_absolute_difference_as_percent_of_the_mean_size": 7.5, "mean_absolute_difference_in_changes_between_members_as_percent_of_their_mean_size": 14.3}, "HSE06 against r²SCAN+rVV10": {"on_each_member's_sign": {"agree": 6, "disagree": 0}, "on_each_pair's_order": {"agree": 13, "disagree": 0, "too_close_to_tell": 2}, "mean_difference": -0.233, "mean_absolute_difference_as_percent_of_the_mean_size": 10.4, "mean_absolute_difference_in_changes_between_members_as_percent_of_their_mean_size": 30.6}}}, {"quantity": "the wurtzite phase's C33, in GPa", "methods_and_checks": ["DFT, for one domain at 0 K, from structures that the learned potential PET-MAD proposed. Each functional has its own relaxations. Against measurements, the stiffness of stress-free cells in r²SCAN+rVV10 had errors of −2 to +5% (5 values) in GaN."], "members": [{"member": "n = 0 (Ga48N48)", "r²SCAN+rVV10": 404.0, "r²SCAN": 399.0, "PBEsol": 382.0, "LDA": 409.0, "HSE06": 401.0}, {"member": "n = 2 (Ga44Zn2Ti2N48)", "r²SCAN+rVV10": 383.0, "r²SCAN": 379.0, "PBEsol": 362.0, "LDA": 388.0, "HSE06": 381.0}, {"member": "n = 4 (Ga40Zn4Ti4N48)", "r²SCAN+rVV10": 356.0, "r²SCAN": 353.0, "PBEsol": 338.0, "LDA": 361.0, "HSE06": 354.0}, {"member": "n = 6 (Ga36Zn6Ti6N48)", "r²SCAN+rVV10": 332.0, "r²SCAN": 329.0, "PBEsol": 314.0, "LDA": 335.0, "HSE06": 330.0}, {"member": "n = 8 (Ga32Zn8Ti8N48)", "r²SCAN+rVV10": 320.0, "r²SCAN": 318.0, "PBEsol": 304.0, "LDA": 324.0, "HSE06": 319.0}, {"member": "n = 12 (Ga24Zn12Ti12N48)", "r²SCAN+rVV10": 291.0, "r²SCAN": 289.0, "PBEsol": 277.0, "LDA": 295.0, "HSE06": 290.0}], "agreement": {"margin": 1.5, "all methods": {"on_each_member's_sign": {"agree": 6, "disagree": 0}, "on_each_pair's_order": {"agree": 15, "disagree": 0}}, "r²SCAN against r²SCAN+rVV10": {"on_each_member's_sign": {"agree": 6, "disagree": 0}, "on_each_pair's_order": {"agree": 15, "disagree": 0}, "mean_difference": -3.17, "mean_absolute_difference_as_percent_of_the_mean_size": 0.9, "mean_absolute_difference_in_changes_between_members_as_percent_of_their_mean_size": 2.7}, "PBEsol against r²SCAN+rVV10": {"on_each_member's_sign": {"agree": 6, "disagree": 0}, "on_each_pair's_order": {"agree": 15, "disagree": 0}, "mean_difference": -18.2, "mean_absolute_difference_as_percent_of_the_mean_size": 5.2, "mean_absolute_difference_in_changes_between_members_as_percent_of_their_mean_size": 7.1}, "LDA against r²SCAN+rVV10": {"on_each_member's_sign": {"agree": 6, "disagree": 0}, "on_each_pair's_order": {"agree": 15, "disagree": 0}, "mean_difference": 4.33, "mean_absolute_difference_as_percent_of_the_mean_size": 1.2, "mean_absolute_difference_in_changes_between_members_as_percent_of_their_mean_size": 1.8}, "HSE06 against r²SCAN+rVV10": {"on_each_member's_sign": {"agree": 6, "disagree": 0}, "on_each_pair's_order": {"agree": 15, "disagree": 0}, "mean_difference": -1.83, "mean_absolute_difference_as_percent_of_the_mean_size": 0.5, "mean_absolute_difference_in_changes_between_members_as_percent_of_their_mean_size": 1.7}}}]}